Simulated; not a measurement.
{"formula": "InWO4", "space_group": "P2_1/c", "property": "phonon spectrum", "method": {"name": "harmonic phonons by finite displacements in r²SCAN+U", "program": "The DFT code for the forces and phonopy 4.13 for the interpolation, with our own scripts for the force constants and sums", "known_error": "In our tests of r²SCAN on magnetic insulators, mostly with a U, the highest optical frequency at Γ, without any longitudinal shift, was typically 1% from the measured one and at worst 35% (17 crystals), and the entropy, which lacks the spins' part, up to 22% too low (4)."}, "notes": ["The force constants are from frozen waves at 8 distinct wavevectors, on a superlattice that is at least 9 Å across.", "The LO–TO splitting is from Born charges and ε∞ found by perturbation theory with PBEsol+U, on the crystal as relaxed in PBEsol+U, with a U of 6.2 eV on W, so the longitudinal modes and the highest frequency are less sure than the rest.", "On a superlattice under 10 Å across the displacements may be off by 5% or more, since it has few of the long waves on which they rest.", "The sums over the modes are given whether or not the crystal survives to each temperature, and leave out anharmonicity, thermal expansion and the spins' part.", "An instability between the calculated wavevectors could be missed, as could a weak one to a uniform strain.", "The Debye temperature is that of a Debye spectrum with the same mean frequency, and can lie far from the usual one, which rests on the sound waves.", "The dispersion's lines are in the reciprocal axes of the conventional cell, and run from Γ up to the wave that doubles the primitive cell. A point with * is interpolated, which is least sure for the lowest branches, and can make a real mode imaginary. At ζ = 0 the longitudinal modes have their shift for that direction. On a superlattice under 10 Å across, a low mode with * can be off by half or more, as one was in our test of HfVGe.", "Wavevectors q are in the reciprocal axes of the conventional cell.", "The values leave out spin–orbit coupling.", "The remaining notes are on the crystal's structure and ground state.", "The gap in r²SCAN+U may be too narrow, but a U on Mo or W can also open a gap in a crystal that is really a metal.", "The magnetic orders were compared without spin–orbit coupling, which is strong on W, and can change which is lowest.", "r²SCAN+U can choose the wrong magnetic order, or give one to a crystal that really has none.", "A U can give moments to a compound with one d electron that really has none, as it does the metal SrVO₃, and VO₂, whose ions really pair."], "structure": {"cell": {"a": 5.777, "b": 4.72, "c": 5.68, "beta": 110.22}, "sites": [["In", "2a", 0, 0, 0], ["W", "2d", 0.5, 0, 0.5], ["O", "4e", 0.1691, 0.1672, 0.3682], ["O", "4e", 0.3725, 0.7176, 0.6731]], "relaxed_in": "r²SCAN+U (U = 3 eV on W)", "starting_structure": "a calculated one from the Alexandria database"}, "values": {"has_imaginary_modes": false, "highest_frequency_cm-1": 839, "optical_frequencies_at_gamma_cm-1": [95, 105, 107, 120, 131, 133, 188, 190, 233, 238, 255, 266, 270, 272, 274, 284, 359, 382, 383, 400, 403, 465, 469, 505, 525, 539, 558, 596, 613, 615, 619, 708, 839], "frequencies_at_zone_boundary_cm-1": {"q = (1/2, 1/2, 1/2)": [36, 36, 91, 91, 106, 106, 131, 131, 197, 197, 229, 229, 234, 234, 273, 273, 296, 296, 350, 350, 374, 374, 394, 394, 481, 481, 485, 485, 551, 551, 624, 624, 638, 638, 794, 794], "q = (1/2, 0, 0)": [68, 79, 93, 101, 145, 150, 153, 159, 168, 195, 212, 214, 220, 227, 250, 250, 257, 281, 320, 359, 391, 407, 412, 420, 451, 468, 514, 521, 548, 559, 611, 614, 651, 694, 733, 835], "q = (0, 1/2, 1/2)": [74, 74, 92, 92, 152, 152, 154, 154, 194, 194, 215, 215, 226, 226, 254, 254, 307, 307, 317, 317, 378, 378, 385, 385, 451, 451, 502, 502, 536, 536, 612, 612, 654, 654, 795, 795], "q = (0, 0, 1/2)": [78, 78, 104, 104, 156, 156, 167, 167, 190, 190, 193, 193, 222, 222, 247, 247, 284, 284, 332, 332, 384, 384, 414, 414, 479, 479, 510, 510, 566, 566, 613, 613, 646, 646, 792, 792], "q = (1/2, 1/2, 0)": [81, 81, 108, 108, 153, 153, 156, 156, 187, 187, 217, 217, 237, 237, 242, 242, 283, 283, 345, 345, 369, 369, 438, 438, 462, 462, 483, 483, 590, 590, 598, 598, 655, 655, 790, 790], "q = (0, 1/2, 0)": [87, 87, 103, 103, 139, 139, 163, 163, 180, 180, 214, 214, 237, 237, 250, 250, 264, 264, 351, 351, 356, 356, 432, 432, 456, 456, 505, 505, 567, 567, 598, 598, 664, 664, 802, 802], "q = (1/2, 0, 1/2)": [89, 89, 110, 110, 141, 141, 161, 161, 176, 176, 215, 215, 243, 243, 272, 272, 278, 278, 360, 360, 378, 378, 422, 422, 472, 472, 525, 525, 562, 562, 583, 583, 667, 667, 800, 800]}, "dispersion_cm-1": {"(ζ, 0, 0)": {"ζ = 0": [0, 0, 0, 94, 105, 108, 125, 131, 133, 188, 206, 233, 239, 260, 270, 272, 274, 275, 284, 359, 383, 400, 403, 436, 465, 489, 505, 525, 558, 588, 596, 613, 619, 708, 717, 839], "ζ = 1/4*": [45, 53, 93, 103, 107, 120, 134, 144, 151, 201, 202, 228, 228, 253, 254, 259, 270, 280, 299, 358, 393, 395, 408, 430, 458, 487, 501, 523, 554, 572, 607, 609, 639, 699, 727, 837], "ζ = 1/2": [68, 79, 93, 101, 145, 150, 153, 159, 168, 195, 212, 214, 220, 227, 250, 250, 257, 281, 320, 359, 391, 407, 412, 420, 451, 468, 514, 521, 548, 559, 611, 614, 651, 694, 733, 835]}, "(0, ζ, 0)": {"ζ = 0": [0, 0, 0, 102, 107, 114, 120, 133, 140, 190, 217, 238, 255, 266, 270, 272, 274, 282, 338, 359, 382, 383, 401, 403, 465, 469, 505, 539, 551, 596, 613, 615, 619, 708, 744, 839], "ζ = 1/4*": [56, 76, 94, 99, 105, 112, 142, 149, 171, 192, 209, 231, 237, 250, 261, 263, 274, 274, 335, 341, 380, 384, 405, 426, 458, 476, 484, 538, 544, 590, 602, 608, 639, 687, 770, 828], "ζ = 1/2": [87, 87, 103, 103, 139, 139, 163, 163, 180, 180, 214, 214, 237, 237, 250, 250, 264, 264, 351, 351, 356, 356, 432, 432, 456, 456, 505, 505, 567, 567, 598, 598, 664, 664, 802, 802]}, "(0, 0, ζ)": {"ζ = 0": [0, 0, 0, 94, 105, 108, 131, 132, 133, 188, 207, 233, 251, 265, 270, 272, 274, 284, 307, 359, 383, 400, 403, 425, 465, 505, 514, 525, 558, 596, 606, 613, 619, 702, 708, 839], "ζ = 1/4*": [43, 60, 98, 102, 115, 128, 138, 151, 152, 190, 199, 226, 240, 246, 258, 264, 279, 286, 311, 348, 391, 392, 407, 419, 471, 487, 505, 534, 552, 585, 610, 613, 628, 674, 745, 827], "ζ = 1/2": [78, 78, 104, 104, 156, 156, 167, 167, 190, 190, 193, 193, 222, 222, 247, 247, 284, 284, 332, 332, 384, 384, 414, 414, 479, 479, 510, 510, 566, 566, 613, 613, 646, 646, 792, 792]}}, "density_of_states": {"bin_width_cm-1": 50, "percent_of_modes": [1, 7, 11, 9, 12, 11, 4, 8, 5, 8, 5, 5, 6, 4, 0, 3, 2]}, "mean_frequency_cm-1": 353, "mean_frequency_by_element_cm-1": {"In": 170, "W": 182, "O": 442}, "debye_temperature_of_the_mean_frequency_K": 678, "widest_gap_cm-1": 7, "branch_groups": [{"branches": 24, "range_cm-1": [0, 444], "kinetic_energy_percent": {"O": 52, "In": 24, "W": 24}}, {"branches": 12, "range_cm-1": [451, 839], "kinetic_energy_percent": {"O": 97}}], "zero_point_energy_meV_per_atom": 65.7, "vibrational_free_energy_meV_per_atom": {"50 K": 66, "100 K": 64, "200 K": 55, "298 K": 38, "600 K": -50, "1000 K": -222}, "vibrational_entropy_J_per_K_mol_atoms": {"50 K": 1.3, "100 K": 5.0, "200 K": 13.0, "298 K": 20.0, "600 K": 35.0, "1000 K": 47.1}, "isochoric_heat_capacity_J_per_K_mol_atoms": {"50 K": 3.0, "100 K": 8.1, "200 K": 15.3, "298 K": 19.2, "600 K": 23.1, "1000 K": 24.3}, "isochoric_specific_heat_at_298_K_J_per_g_K": 0.317, "mean_on_site_force_constant_N_per_m": {"In": 256, "W": 500, "O": 215}, "rms_displacement_along_one_axis_at_298_K_Å": {"In": 0.069, "W": 0.057, "O": 0.077}, "rms_displacement_along_one_axis_at_0_K_Å": {"In": 0.033, "W": 0.026, "O": 0.055}, "rms_displacement_by_axis_at_298_K_Å": {"In": {"a": 0.072, "b": 0.073, "c": 0.065}, "W": {"a": 0.057, "b": 0.058, "c": 0.057}, "O": {"a": 0.078, "b": 0.081, "c": 0.076}}}, "ground_state": {"method": "r²SCAN+U", "program": "dft", "energy_above_hull_meV_per_atom": 38, "magnetic_order": "antiferromagnetic"}, "notes_on_the_results": {"notes": ["The optical frequencies at Γ are without the shift of the longitudinal modes, which takes none above the highest.", "The zone's boundary is listed only where a wave doubles the cell. The softest mode there has 62% of its kinetic energy on W and 33% on In.", "The forces are those of its calculated antiferromagnetic order at 0 K.", "The remaining notes are on the crystal's structure and ground state.", "The crystal lies 38 meV per atom above another structure of this formula, one built by analogy with a form of AlWO₄, in space group Cmmm."]}, "run_times": {"this_property": ["r²SCAN+U single point, 91 runs (spin-polarised): from 37 s (24 atoms, 240 k-points) to 3.4 min (48 atoms, 120 k-points) on 16 vCPUs (AMD EPYC), summing to 2.9 h.", "PBEsol+U single point, 4 runs (24 atoms, spin-polarised): from 9 s (24 k-points, light settings) to 15 s (36 k-points) on 4 vCPUs (AMD EPYC), summing to 49 s.", "PBEsol+U single point (24 atoms, 144 k-points, spin-polarised): 16 s on 16 vCPUs (AMD EPYC).", "PBEsol+U search for the lowest filling of the orbitals, 2 runs (24 atoms, 8 k-points, spin-polarised, light settings): 10 to 54 s each on 4 vCPUs (AMD EPYC).", "PBEsol+U relaxation (24 atoms, 36 k-points, spin-polarised, 6 steps): 14 s on 16 vCPUs (AMD EPYC).", "PBEsol+U single point with band energies, 2 runs (24 atoms, 144 k-points, spin-polarised): 16 s (bands at 37 k-points) and 28 s (bands at 93 k-points) on 16 vCPUs (AMD EPYC).", "PBEsol+U DFPT permittivity and Born charges with their ground state (24 atoms, 105 k-points, 192-point k-mesh for the field's response in a reduced basis, spin-polarised): 8.4 min on 16 vCPUs (AMD EPYC).", "phonopy, phonon spectrum and thermal properties from given force constants (12 atoms): 9 s on 4 vCPUs (Intel Xeon).", "phonopy, phonon density of states from given force constants (12 atoms): 6 s on 4 vCPUs (Intel Xeon).", "phonopy, phonon dispersion from given force constants (12 atoms): 2 s on 4 vCPUs (Intel Xeon).", "Together these used 49 vCPU-hours."]}}